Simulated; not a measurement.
{"formula": "Tl3InAt4", "space_group": "I4/mmm", "property": "refractive index and optical absorption", "method": {"name": "r²SCAN with spin–orbit coupling, by independent particles, with the shift that would give HSE06's gap without the coupling, and without excitons, local fields or phonons", "program": "dft", "known_error": "In our tests it missed 15 measured gaps of compounds of Tl, Pb or Bi by 0.4 eV on average, mostly too low, and eight refractive indices were 4% too high."}, "notes": ["Each transition is smeared by 0.1 eV, which limits how well an onset is placed.", "In our tests on five halides of Tl or Pb, HSE06's gap with the coupling was 0.4 to 1.0 eV narrower than the measured one.", "The remaining notes are on the crystal's structure and ground state.", "Nearly all the compounds of At from which the hull is built are copies of like elements' compounds, so a missing competing phase is likelier than usual.", "Spin–orbit coupling, left out unless a result names it, is strong in At. In our r²SCAN tests it raised four astatides' formation energies by 0.2 eV per At atom, lowered KAtF₄'s by as much, and narrowed the astatides' gaps by up to 0.9 eV.", "The ground state's two gaps alone don't show whether spin–orbit coupling has inverted the bands.", "Without spin–orbit coupling, a narrow gap in r²SCAN+rVV10 of a compound of Sb, Te, Hg or Tl can be too wide as well as too narrow.", "With spin–orbit coupling a gap in r²SCAN+rVV10 is usually too narrow, unless the bands are inverted, so it needn't be nearer the real one than the gap without."], "structure": {"cell": {"a": 7.037, "c": 14.076}, "sites": [["Tl", "2a", 0, 0, 0], ["Tl", "4d", 0, 0.5, 0.25], ["In", "2b", 0, 0, 0.5], ["At", "4c", 0, 0.5, 0], ["At", "4e", 0, 0, 0.2514]], "relaxed_in": "r²SCAN+rVV10", "starting_structure": "a guess, made by putting other elements into another crystal's structure, with its cell estimated from like compounds, by learned potentials and a fit to DFT's volumes"}, "values": {"refractive_index_at_long_wavelengths": 3.02, "electronic_permittivity": 9.11, "refractive_index_at_589_nm": 3.79, "refractive_index_at_589_nm_by_polarisation": {"across c": 3.78, "along c": 3.8}, "birefringence_at_long_wavelengths": 0.009, "birefringence_at_589_nm": 0.013, "abbe_number": null, "onset_of_direct_absorption_at_1_per_μm_eV": 1.14, "onset_above_band_gap_eV": 0.26, "onset_of_direct_absorption_at_10_per_μm_eV": 1.96, "direct_absorption_at_589_nm_per_μm": 17, "efficiency_of_an_ideal_solar_cell_0.5_μm_thick_by_direct_absorption_percent": 23.6}, "ground_state": {"method": "r²SCAN+rVV10", "program": "dft", "energy_above_hull_meV_per_atom": 25, "magnetic_order": "none"}, "notes_on_the_results": {"notes": ["Every transition is moved up by 0.20 eV, which without the coupling would make the least direct gap 1.38 eV, as in HSE06. The coupling narrows r²SCAN's least direct gap by 0.49 eV, to 0.69 eV, which the shift makes 0.89 eV. It narrows r²SCAN's band gap by 0.49 eV, and the same change turns the 1.38 eV in HSE06 into 0.89 eV.", "Some polarisation reaches 1 per μm at 1.09 eV, and at 1.22 eV all of them do, a spread of 0.13 eV. By axis, it is first reached at 1.22 eV across c and 1.09 eV along c.", "Up to 8 eV, the mean ε₂, smoothed by 0.1 eV, has peaks of 14 at 3.5 eV and 4.5 at 7.4 eV.", "Light of 589 nm lies above the direct gap, so the index there is the real part of a complex one, which we haven't tested and which can change fast with the wavelength. The mean index doesn't rise from 656 nm to 486, where it is 3.66 and 3.56, so it has no Abbe number.", "Sunlight (AM1.5G) offers 52.1 mA/cm² above the band gap of 0.89 eV, of which a film 500 nm thick on a mirror, with no reflection at its front, absorbs 43.0. With only the radiative loss of a perfect absorber with that gap, a film's efficiency would be 23.6%.", "Without the coupling, by the same functional and shift, absorption would reach 1 per μm at 1.63 eV, which is 0.25 eV above its band gap of 1.38 eV; at 589 nm the absorption would be 4.3 per μm and the index 3.16; a film's efficiency would be 25.7%."]}, "run_times": {"this_property": ["r²SCAN single point, 2 runs (8 atoms): 13 s (32 k-points) and 16 s (147 k-points) on 4 vCPUs (Intel Xeon).", "r²SCAN single point with band energies, 2 runs (8 atoms, 32 k-points): 24 s (bands at 18 k-points) and 39 s (bands at 41 k-points) on 4 vCPUs (Intel Xeon).", "HSE06 single point with band energies (8 atoms, 75 k-points, bands at 2 k-points): 61 s on 16 vCPUs (Intel Xeon).", "r²SCAN+SOC single point with band energies (8 atoms, 32 k-points, with a search for the band edges over many further k-points): 2.4 min on 16 vCPUs (Intel Xeon).", "r²SCAN+SOC single point with independent-particle optics (8 atoms, 147 k-points, 3,969-point k-mesh for the optics, 116 empty bands): 43 min on 32 vCPUs (Intel Xeon).", "r²SCAN single point with independent-particle optics (8 atoms, 147 k-points, 3,969-point k-mesh for the optics, 58 empty bands): 5.4 min on 16 vCPUs (Intel Xeon).", "r²SCAN single point with independent-particle optics (8 atoms, 75 k-points, 58 empty bands, k·p interpolation between the k-points): 4.1 min on 4 vCPUs (Intel Xeon).", "Together these used 26 vCPU-hours."]}}